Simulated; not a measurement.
{"formula": "Ca3Ni8Pd", "space_group": "R-3m", "property": "relaxed structure and formation energy", "method": {"name": "r²SCAN", "program": "dft", "known_error": "On magnetic metals in our tests, it missed measured formation enthalpies by 0.08 eV per atom and volumes by 2% on average. Its competing phases and elements may have used any of our builds. Put on one zero, their energies agreed within 0.13 meV per atom in nine of ten, but about one magnetic run in fifty ended in another state."}, "notes": ["A learned potential took the relaxation's first steps, and DFT finished it. No distortion of lower symmetry was looked for, except any that an order of spins or orbitals brings, so the crystal may be unstable against one.", "The hull is built from a list of measured and predicted phases of these elements, in the same method. Most of those were relaxed by a learned potential and then loosely by DFT, which in a few left the potential's cell as it was.", "In our tests the cohesive energies of 22 transition metals missed by 0.4 eV per atom on average, and a compound carries its elements' errors in proportion.", "The states at the Fermi level are averaged over about 0.1 eV.", "A label such as Ca1 counts that element's sites, in the structure's order.", "Our list of phases has no other structure of this formula, so none was compared.", "r²SCAN can give a metal moments that are too large, or that the real one lacks, and can choose the wrong order."], "caution": "Some of these results are doubtful; see the notes after them.", "values": {"formation_energy_eV_per_atom": -0.19, "energy_above_hull_meV_per_atom": 0, "cohesive_energy_eV_per_atom": 4.15, "band_gap_eV": 0.0, "states_at_fermi_level_per_eV_per_atom": 0.61, "unenhanced_sommerfeld_coefficient_mJ_per_K2_per_mol_of_atoms": 1.44, "density_g_per_cm3": 6.57, "volume_Å3_per_atom": 14.67, "magnetic_order": "ferromagnetic", "kind_of_order_is_decided_in_this_method": false, "net_moment_μB_per_formula_unit": 3.18, "dimensions_of_bonding": 3, "is_polar": false, "nearest_neighbours_Å": {"Ni–Ni": 2.38, "Ni–Pd": 2.64, "Ca–Ni": 2.86}, "neighbours": {"Ca1": "18 Ni (6 at 2.86 and 12 at 3.14 Å) and 2 Ca at 3.43 Å", "Ca2": "9 Ni (6 at 2.90 and 3 at 3.26 Å), 3 Pd at 2.95 Å and 4 Ca (3 at 3.20 and 1 at 3.43 Å)", "Ni1": "9 Ni (3 at 2.38, 3 at 2.41 and 3 at 2.86 Å) and 3 Ca at 2.86 Å", "Ni2": "6 Ni at 2.38 to 2.49 Å, 1 Pd at 2.64 Å and 5 Ca (2 at 2.90, 2 at 3.14 and 1 at 3.26 Å) [icosahedron]", "Pd": "6 Ni at 2.64 Å and 6 Ca at 2.95 Å [icosahedron]"}, "lowest_mixture_of_other_formulas": [{"formula": "Ca2Ni7", "space_group": "R-3m", "share_of_atoms": 0.75, "formation_energy_eV_per_atom": -0.105, "structure_is_from": "the Materials Project"}, {"formula": "CaPd", "space_group": "Cmcm", "share_of_atoms": 0.167, "formation_energy_eV_per_atom": -0.67, "structure_is_by_analogy": true}, {"formula": "Ni", "share_of_atoms": 0.083}], "energy_above_that_mixture_meV_per_atom": 0}, "structure": {"cell": {"a": 4.956, "c": 24.833}, "sites": [["Ca", "3a", 0, 0, 0], ["Ca", "6c", 0, 0, 0.138], ["Ni", "6c", 0, 0, 0.3327], ["Ni", "18h", 0.1662, 0.8338, 0.256], ["Pd", "3b", 0, 0, 0.5]], "relaxed_in": "r²SCAN", "before_relaxation": {"source": "a calculated one from the Open Quantum Materials Database", "space_group": "R-3m", "cell": {"a": 4.997, "c": 24.718}, "sites": [["Ca", "3a", 0, 0, 0], ["Ca", "6c", 0, 0, 0.139], ["Ni", "6c", 0, 0, 0.333], ["Ni", "18h", 0.1657, 0.8343, 0.255], ["Pd", "3b", 0, 0, 0.5]]}}, "notes_on_the_results": {"notes": ["Another state ties with parallel spins, which are shown by convention.", "The formation energy is relative to fcc Ca, ferromagnetic fcc Ni and fcc Pd (ferromagnetic in r²SCAN, unlike the real metal; the moments lower that metal by about 10 meV per Pd atom).", "The relaxed crystal is itself among the listed phases, one from OQMD.", "The magnetic order is undecided, since the lowest states are too close to rank with confidence."]}, "run_times": {"relaxation_and_ground_state": ["The learned potential PET-OMat, first guess at the structure, which DFT may not use (12 atoms): 6 s on 4 vCPUs (AMD EPYC).", "r²SCAN single point, 8 runs (12 atoms): from 10 s (64 k-points, spin-polarised) to 43 s (256 k-points, spin-polarised, light settings) on 4 vCPUs (AMD EPYC), summing to 3.6 min.", "r²SCAN single point, 27 runs (spin-polarised): from 15 s to 49 s (both of those: 12 atoms, 256 k-points, light settings) on 16 vCPUs (AMD EPYC), summing to 12 min.", "r²SCAN relaxation (12 atoms, 256 k-points, spin-polarised, 5 steps): 13 s on 16 vCPUs (AMD EPYC).", "r²SCAN single point, 3 runs (12 atoms, 256 k-points, spin-polarised, light settings): 37 s to 4.4 min each on 16 vCPUs (AMD EPYC), summing to 6.5 min.", "r²SCAN single point (24 atoms, 128 k-points, spin-polarised, light settings): 7.3 min on 32 vCPUs (AMD EPYC).", "r²SCAN single point with band energies (12 atoms, 512 k-points, bands at 150 k-points, spin-polarised): 30 s on 16 vCPUs (AMD EPYC).", "Together these used 9.2 vCPU-hours."]}}